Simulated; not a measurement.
{"property": "XPS core-level shifts at a defect", "host": "α-Al₂O₃", "formula": "Al2O3", "space_group": "R-3c", "defect": "an interstitial O next to an interstitial O", "symbol": "O_i–O_i(0)", "charge": 0, "series": ["Core-level shifts of the host's atoms around native defects in α-Al₂O₃"], "method": "Every value is calculated by DFT, and not measured, in the plane-wave PAW program VASP 6.6.1. The cell has 190 sites, on a lattice from r²SCAN in our DFT code, with one mean-value k-point, a cutoff of 410 eV and the PAW files Al_GW and O. The start is the lowest state of this charge in an earlier search of many sites, shapes and spins, in r²SCAN and HSE06. Its relaxation is in the meta-GGA r²SCAN, as a closed shell. That state's bonds, charges and core levels are used to choose at most three atoms, within 5.5 Å of the defect. On that structure, r²SCAN, the screened hybrid HSE06 and the GGA PBEsol give each one's binding energy as the difference of two total energies (ΔSCF), without and with a whole core hole. Its electron leaves the cell, the valence electrons relax, and the atoms and the other core electrons are held. The hole has no spin, and there is no spin–orbit coupling. Such an energy holds a constant of the PAW file, so only its shift is given, from a reference in the same supercell. Our own code aligns each cell with the perfect one by its far atoms' core levels, and takes out the potential of a charged defect's images, as Kumagai and Oba's point charges (Phys. Rev. B 89, 195205) in the crystal's calculated static permittivity. Bader charges are from critic2, with the smooth valence density summed in the whole density's basins, so they can differ from all-electron ones. The warm-ups start from neutral atoms' density, which in a charged cell draws a harmless warning from VASP's mixer (BRMIX).", "definitions": "A positive shift is to a higher binding energy. It's that between two peaks of one sample, with one Fermi level, in the limit of few defects. A defect that moves the Fermi level also moves all the peaks together, which isn't counted. A charged defect's own potential is counted, with no screening by free carriers or by a nearby defect of the other sign. The initial-state part is from the Kohn–Sham core level in the ground state, and the screening part is the rest, which is negative where the electrons screen the hole better than at the reference. The final state is the one that an SCF with a closed shell reached, and there are no satellites, widths or intensities. Few atoms lie beside a dilute defect, so a shift doesn't show that its peak could be seen. A small v is a vacancy.", "lab_check": "This method missed its lab check, whose mark was a mean miss of 25%. On 36 shifts of a host's atom with one or two known bonds changed, r²SCAN's mean miss was 0.63 eV, or 56% of the measured shifts' mean size (59% in HSE06 and 52% in PBEsol). Of the 34 that were measured at 0.3 eV or more, it gave 33 the right sign and 1 almost no shift, but it gave the smaller shift of Si–H in silicon the wrong sign. All are lines of O, C, Si, Ge or As, so no metal's line was checked, and none was measured at a lone defect in a bulk crystal. They are of the same bond at a surface, at an interface or in a film, where its strain, screening and charge differ. Our shift was too large in 13 of the 14 where our defect was charged (mostly O–H), and too small in 15 of the 22 where it was neutral. On 6 shifts between two forms of a guest, mostly in heavily doped or implanted samples, r²SCAN's mean miss was 2.55 eV (89%), with every sign right. Most of that miss is from two shifts in SiO₂ between forms of opposite charge, which it made about 2.5 times too large.", "known_error": "In our tests in r²SCAN, a cell about twice as large moved 35 shifts at 16 charged defects by a mean 0.02 eV (1.5% of their mean size) and at most 0.08, and 12 shifts at 6 neutral ones by a mean 0.04 eV (6%) and at most 0.15, at a deep defect in silicon. A cutoff of 600 eV with harder PAW files for the light elements moved 20 shifts by a mean 0.01 eV (0.7%). Like atoms' core levels in the perfect cells differ by up to 0.04 eV, and mostly by under 0.01, so a shift of under 0.1 eV means little. Searching 61 defects again, with three times the random moves, found a lower state at 7 of their 183 stable charges (4%).", "notes": ["In our tests on a few gas molecules, the frozen core of this PAW file for Al put two Al 2p shifts a mean 0.15 eV (12%) off all-electron ΔSCF's in PySCF."], "lines": [{"line": "O 1s", "atom": "O2", "which": "part of the defect itself, on no site of O's own or sharing one", "neighbours_in_r²SCAN": "1 O at 1.38 Å and 2 Al at 1.75 to 1.80 Å", "Bader_charge_in_r²SCAN_e": -0.86, "against": "the line of O in the perfect crystal", "shift_eV": {"r²SCAN": 1.59, "HSE06": 1.75, "PBEsol": 1.55}, "agreement_between_methods": "The three methods agree on the sign. They span 0.20 eV, or 12% of their mean size.", "parts_in_r²SCAN_eV": {"initial_state": 1.41, "screening": 0.18}, "alignment_and_images_included_in_r²SCAN_eV": 0.1, "reference_sites_in_r²SCAN": [{"neighbours": "4 Al at 1.86 to 1.97 Å", "Bader_charge_e": -1.67}]}, {"line": "O 1s", "atom": "O13", "which": "of the O at and around the defect, the one with the largest negative initial-state shift, which is on or near a site of its own, 2.5 Å from the nearest part of the defect", "neighbours_in_r²SCAN": "4 Al at 1.80 to 2.12 Å and 1 O at 2.19 Å", "Bader_charge_in_r²SCAN_e": -1.64, "against": "the line of O in the perfect crystal", "shift_eV": {"r²SCAN": -0.59, "HSE06": -0.58, "PBEsol": -0.55}, "agreement_between_methods": "The three methods agree on the sign. They span 0.04 eV, or 7% of their mean size.", "parts_in_r²SCAN_eV": {"initial_state": -0.56, "screening": -0.03}, "alignment_and_images_included_in_r²SCAN_eV": 0.1, "reference_sites_in_r²SCAN": [{"neighbours": "4 Al at 1.86 to 1.97 Å", "Bader_charge_e": -1.67}]}, {"line": "Al 2p", "atom": "Al7", "which": "of the Al at and around the defect, the one with the largest initial-state shift, which is on or near a site of its own, 1.8 Å from the nearest part of the defect", "neighbours_in_r²SCAN": "6 O at 1.80 to 2.10 Å", "Bader_charge_in_r²SCAN_e": 2.5, "against": "the line of Al in the perfect crystal", "shift_eV": {"r²SCAN": -0.43, "HSE06": -0.4, "PBEsol": -0.41}, "agreement_between_methods": "The three methods agree on the sign. They span 0.03 eV, or 7% of their mean size.", "parts_in_r²SCAN_eV": {"initial_state": -0.43, "screening": 0.0}, "alignment_and_images_included_in_r²SCAN_eV": 0.1, "reference_sites_in_r²SCAN": [{"neighbours": "6 O at 1.86 to 1.97 Å", "Bader_charge_e": 2.51}]}], "structure_in_r²SCAN": {"shape": "One O lies 0.70 Å from a 4-fold site of O, with 1 O at 1.38 Å and 2 Al at 1.75 to 1.80 Å. One O lies 0.70 Å from a 4-fold site of O, with 1 O at 1.38 Å and 2 Al at 1.75 to 1.80 Å. Those two atoms are 3.16 Å apart. Of the host's other atoms, these have drawn apart: Al–O from 1.97 to 2.65 Å, O–Al from 1.86 to 2.65 Å, Al–O from 1.97 to 2.65 Å and Al–O from 1.86 to 2.65 Å.", "largest_force_eV_per_Å": 0.03, "nearest_and_most_shifted_atoms": {"columns": "atom, x, y and z (Å from the defect's middle), Bader charge (e), and initial-state shift (eV; Al 2p and O 1s) from its own site in the perfect crystal, or for one of the defect's own atoms from its reference", "rows": ["O1 -1.235 -0.713 0.683 -0.86 +1.42", "O2 1.235 0.713 -0.683 -0.86 +1.41", "O3 0.867 0.726 0.643 -0.86 +1.37", "O4 -1.062 -0.383 -0.643 -0.86 +1.38", "Al5 2.951 0.786 -0.994 +2.50 -0.25", "Al6 -2.163 -2.159 0.989 +2.50 -0.23", "Al7 0.438 -0.611 -1.607 +2.50 -0.43", "Al8 0.313 -0.688 1.605 +2.50 -0.42", "O9 2.090 -0.525 -2.364 -1.66 -0.21", "O10 -0.589 -2.074 2.363 -1.66 -0.21", "O11 2.117 2.083 -2.332 -1.66 -0.28", "O12 -2.866 -0.787 2.330 -1.66 -0.28", "O13 -0.570 0.808 -2.416 -1.64 -0.56", "O14 -0.414 0.901 2.414 -1.64 -0.54", "Al15 -2.130 0.942 -0.988 +2.50 -0.23", "Al16 0.242 2.307 0.994 +2.50 -0.24"]}, "primitive_cell_Å": ["-4.7596 0.0000 0.0000", "2.3798 -4.1219 0.0000", "-2.3798 1.3740 4.3321"], "supercell_matrix": [[-2, -3, -1], [0, 2, -1], [3, 0, -1]], "nearest_image_Å": 12.7}, "run_times": ["r²SCAN relaxation in VASP, with core levels and a triplet's single point (192 atoms): 1,308 s on 16 vCPUs (Intel Xeon).", "r²SCAN relaxation of the perfect cell in VASP, with core levels and Bader charges (190 atoms): 284 s on 16 vCPUs (AMD EPYC).", "r²SCAN single point in VASP, and its Bader charges in critic2, 2 runs (190 to 192 atoms): 226 to 286 s each on 16 vCPUs (AMD EPYC).", "r²SCAN single points without a core hole and with each, in VASP, from a semilocal warm-up, 3 runs (190 to 192 atoms): 305 to 610 s each on 16 vCPUs (AMD EPYC, Intel Xeon).", "HSE06 single point without a core hole, in VASP, from a semilocal warm-up, 2 runs (190 to 192 atoms): 979 to 1,097 s each on 16 vCPUs (AMD EPYC).", "HSE06 single point with a core hole, in VASP, from a semilocal warm-up, 5 runs (190 to 192 atoms): 705 to 1,133 s each on 16 vCPUs (AMD EPYC, Intel Xeon).", "PBEsol single points without a core hole and with each, in VASP, from a semilocal warm-up, 3 runs (190 to 192 atoms): 177 to 321 s each on 16 vCPUs (AMD EPYC, Intel Xeon).", "PBEsol single point without a core hole, in VASP, from a semilocal warm-up (190 atoms): 63 s on 16 vCPUs (Intel Xeon)."]}